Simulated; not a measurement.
{"formula": "ScPdAgAl", "space_group": "F-43m", "property": "plasma frequency and Fermi velocity", "method": {"name": "r²SCAN", "program": "The DFT code and BoltzTraP2 26.3.1", "known_error": "In our tests on 28 metals, its plasma frequencies missed the measured ones by 13% in the median and were mostly too high, most of all in the magnets Fe and FeSn, at 1.7 and 2.6 times the measured."}, "notes": ["BoltzTraP2 interpolated the bands from 120 irreducible k-points. The sums over the Fermi surface are at 300 K, without spin–orbit coupling. The plasma frequency is Drude's, unscreened. All electrons are taken to have one mean free path λ, which isn't calculated. Correlations that make electrons heavier are left out."], "values": {"plasma_frequency_eV": 5.13, "rms_fermi_velocity_1e5_m_per_s": 5.85, "resistivity_times_mean_free_path_1e-16_ohm_m2": 11.3}, "structure": {"cell": {"a": 6.45}, "sites": [["Sc", "4a", 0, 0, 0], ["Pd", "4c", 0.25, 0.25, 0.25], ["Ag", "4d", 0.75, 0.75, 0.75], ["Al", "4b", 0.5, 0.5, 0.5]], "relaxed_in": "r²SCAN", "starting_structure": "a calculated one from the Open Quantum Materials Database"}, "ground_state": {"method": "r²SCAN", "program": "dft", "energy_above_hull_meV_per_atom": 49, "magnetic_order": "none"}, "notes_on_the_results": {"notes": ["On their own k-mesh, these sums have 0.49 states per eV and atom at the Fermi level."]}, "run_times": {"this_property": ["r²SCAN single point with band energies, 3 runs (4 atoms, 9×9×9 k-mesh): from 8 s (bands at 47 k-points) to 11 s (bands at 320 k-points) on 4 vCPUs (AMD EPYC), summing to 27 s.", "BoltzTraP2, band interpolation and Boltzmann transport, 2 runs (4 atoms, 4 bands): 8 s (120 irreducible k-points) and 11 s (47 irreducible k-points) on 4 vCPUs (AMD EPYC).", "Together these used 3.1 vCPU-minutes."]}}